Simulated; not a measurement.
{"formula": "Zr2Co3Ni", "space_group": "R-3m", "property": "magnetic ordering temperature, exchange couplings and magnons", "method": {"name": "r²SCAN linear response, with a classical Monte Carlo", "program": "The DFT code and UppASD 6.0.2"}, "notes": ["The spins are turned slightly, with all the electrons free to relax, and the energy is mapped on E = −Σ J e·e over pairs of unit vectors, so a positive J favours parallel spins.", "The Curie–Weiss temperature is much rougher than an ordering temperature, and can have the wrong sign where couplings compete.", "A coupling's neighbours are the number of such pairs that an atom of its first site has, on average.", "The remaining notes are on the crystal's structure and ground state.", "r²SCAN puts the magnetic metals Cr, Fe and Co too low in energy beside many of their compounds, so one that has been made can seem unstable, most of all where that element is among its competing phases.", "r²SCAN can give a metal moments that are too large, or that the real one lacks, and can choose the wrong order."], "caution": "Some of these results are doubtful; see the notes after them.", "values": {"curie_temperature_K": 532, "mean_field_temperature_K": 1020, "curie_weiss_temperature_K": 1020, "model_keeps_the_order": true, "magnon_bandwidth_meV": 772, "spin_wave_stiffness_meV_Å2": 258, "exchange_stiffness_pJ_per_m": 4.1, "mean_spins_with_what_they_induce_μB": {"Co": 1.1}, "chief_couplings": [{"pair": "Co–Co", "distance_Å": 2.41, "neighbours": 4, "J_meV": 64.2}, {"pair": "Co–Co", "distance_Å": 4.18, "neighbours": 4, "J_meV": -0.15}, {"pair": "Co–Co", "distance_Å": 4.4, "neighbours": 4, "J_meV": 7.8}, {"pair": "Co–Co", "distance_Å": 5.02, "neighbours": 2, "J_meV": -6.3}, {"pair": "Co–Co", "distance_Å": 5.02, "neighbours": 4, "J_meV": 1.2}, {"pair": "Co–Co", "distance_Å": 5.57, "neighbours": 8, "J_meV": -1.3}]}, "structure": {"cell": {"a": 4.823, "c": 12.519}, "sites": [["Zr", "6c", 0, 0, 0.3804], ["Co", "9d", 0.5, 0, 0.5], ["Ni", "3a", 0, 0, 0]], "relaxed_in": "r²SCAN", "starting_structure": "a calculated one from the Alexandria database"}, "ground_state": {"method": "r²SCAN", "program": "dft", "energy_above_hull_meV_per_atom": 36, "magnetic_order": "ferromagnetic"}, "notes_on_the_results": {"notes": ["In this calculation it is a metal. The moments on Zr (0.41 μB) and Ni (0.14 μB) count as induced, and not as spins. Induced moments are by Hirshfeld's partitioning.", "All of one atom's couplings add up to: Co +264 meV. The model fades them out between 12 and 24 Å, and each sum is of the faded ones, though the chief couplings are given whole.", "In the model this order is stable against every small turn, so no spiral, canting or other order lies lower.", "Moments this small change their size as they turn, which the model leaves out, so the temperatures may be wrong by a factor of two or more.", "The magnons are from linear spin-wave theory without anisotropy. Their stiffness is the geometric mean of three principal values that run from 130 to 370 meV Å². The higher magnons would be broadened by the electrons' spin flips. The model holds these small moments at a fixed size, so its magnons may be far off.", "The response is on a k-mesh of 1,000 points, with a smearing of 0.1 eV.", "A metal's distant couplings converge slowly. In our test on 142 metals of up to 16 atoms, by the force theorem, a k-mesh 1.5 times as fine, with the couplings faded out by 36 Å, changed the mean-field temperature by a median 1%. It changed those stiffnesses and magnon speeds that we would give as values by a median 3%, and one in ten by over 14%, and it reversed the order's stability against small turns in 9 of the metals."]}, "run_times": {"this_property": ["r²SCAN single point (6 atoms, 6×6×6 k-mesh, spin-polarised, light settings): 7 s on 4 vCPUs (AMD EPYC).", "r²SCAN single point with exchange couplings (6 atoms, 10×10×10 k-mesh, spin-polarised): 4.7 min on 8 vCPUs (Intel Xeon).", "UppASD, classical Heisenberg Monte Carlo temperature scan with the model's ground state and spin waves (3 spins and 3,072 couplings per cell, supercells of some thousands of spins): 6.6 min on 4 vCPUs (AMD EPYC).", "Together these used 64 vCPU-minutes."]}}